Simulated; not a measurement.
{"formula": "Ba2MgAg4Ge3", "space_group": "P-4m2", "property": "optical response and colour of a metal", "method": {"name": "r²SCAN", "program": "dft", "known_error": "In our tests on 21 metals, its reflectance near 633 nm missed the measured one by 4 percentage points in the median, but by 19 to 28 in copper, TiN and AuAl₂, and in an earlier test by 38 in VN."}, "notes": ["The spectrum is that of independent particles, without local fields or spin–orbit coupling. The free electrons' damping isn't calculated, but taken as 0.1 eV. The transitions between bands are smeared by 0.1 eV, and their lifetimes, which would smooth peaks and dips, are left out.", "A reflectance is a flat surface's at normal incidence, and the colour is that of its mirror reflection in daylight. They and ε are means over polarisations. The film is free-standing and has that mean ε, and the sunlight is AM1.5G. The sphere is far smaller than the wavelength, and a value for a range is a mean over photon energy. The dip is the lowest clear local minimum from 390 to 750 nm, and its place is only rough.", "r²SCAN puts the filled d bands of Ag too high, so any transitions from them begin too low, in a true metal by some tenths of an eV.", "The lowest plasmon is taken as the first energy at which ε₁ rises through zero with an ε₂ under 2, or under 5 if that zero is sharp. The strongest peak of energy loss can lie far higher. Over 8 eV ε₁ often grazes zero, so the plasmon can be many eV wide, and another zero could have counted. Its energy hasn't been tested against measurement."], "structure": {"cell": {"a": 4.614, "c": 11.081}, "sites": [["Ba", "2g", 0, 0.5, 0.2613], ["Mg", "1a", 0, 0, 0], ["Ag", "1c", 0.5, 0.5, 0.5], ["Ag", "1d", 0, 0, 0.5], ["Ag", "2g", 0, 0.5, 0.867], ["Ge", "1b", 0.5, 0.5, 0], ["Ge", "2g", 0, 0.5, 0.6271]], "relaxed_in": "r²SCAN", "starting_structure": "a calculated one from the Alexandria database"}, "values": {"unscreened_plasma_energy_of_free_electrons_eV": 3.84, "least_unscreened_plasma_energy_over_polarisations_eV": 2.94, "polarisation_of_plasmon_and_onset": "across c", "lowest_plasmon_eV": 11.11, "interband_onset_eV": null, "reflectance_percent": {"450 nm": 41, "550 nm": 52, "633 nm": 56, "650 nm": 57}, "permittivity_at_633_nm": {"ε1": -4.7, "ε2": 13}, "dip_in_reflectance": {"wavelength_nm": 440, "reflectance_percent": 40}, "interband_ε2": {"0.5 eV": 61, "0.75 eV": 40, "1 eV": 25, "1.25 eV": 18, "1.5 eV": 19, "2 eV": 12, "3 eV": 9.2, "5 eV": 5.7}, "plasmonic_quality_−ε1/ε2_at_633_nm": 0.36, "colour_CIELAB": {"L*": 77, "a*": 1, "b*": 10, "C*": 10}, "sunlight_absorbed_by_an_opaque_piece_percent": 43, "daylight_through_a_10_nm_film_percent": 37, "width_of_hyperbolic_range_eV": 0.0, "absorption_of_a_small_sphere_in_water_um2_per_um3": {"400 to 700 nm": 24, "700 to 1350 nm": 6.9}, "mean_interband_ε2_from_800_to_2500_nm": 30}, "ground_state": {"method": "r²SCAN", "program": "dft", "energy_above_hull_meV_per_atom": 120, "magnetic_order": "none"}, "notes_on_the_results": {"notes": ["The free electrons' plasma energy is 3.84 eV (4.2 across c and 2.9 along c). The plasmon is given for light polarised across c, where the crystal conducts best. That polarisation's ε₁ first rises through zero at 1.30 eV, but with an ε₂ of 18 that is too damped to count as a plasmon. The lowest zero that is sharp, or has little loss, is the plasmon at 11.11 eV.", "For light polarised across c, the ε₂ of the transitions between bands is already over 1 at 0.3 eV, the lowest energy that is looked at, so no onset is given. A clear window, in which it stays under 1 just above the plasmon, is looked for only where the plasmon lies under 5 eV.", "At 633 nm, by axis, ε is −2.7 + 14i across c and −8.6 + 11i along c. Depending on the polarisation, it reflects 52% across c and 64% along c, a contrast of 12 points.", "The absorption of a small sphere of it in water has no strong, clear peak between 0.5 and 5 eV, but rises to 76 μm² per μm³ by 5 eV. The sphere's plasmon needs ε₁ near −3.5 and a small ε₂.", "From 2.50 eV to 2.84 eV, ε₁ is negative for one polarisation and positive for another, and that is the widest of several such stretches. But to count as hyperbolic it has to be larger in size than ε₂ in both, and no such range is 0.05 eV wide. Within that stretch it comes nearest at 2.56 eV, where ε is −0.95 + 9.9i across c and 0.46 + 7.5i along c."]}, "run_times": {"this_property": ["r²SCAN single point with independent-particle optics (10 atoms, 256 k-points, 128-point k-mesh for the optics, 153 bands, k·p interpolation between the k-points): 71 s on 4 vCPUs (AMD EPYC)."]}}